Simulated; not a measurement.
{"formula": "LiMnInF6", "space_group": "P4_2nm", "property": "electric field gradients and quadrupole couplings", "method": {"name": "r²SCAN+U (U = 1.7 eV on Mn)", "program": "dft", "known_error": "In our tests on 74 crystals, none a known magnet or with a U, 83 quadrupole couplings lay typically 10% from the measured ones, but small ones can be far off, and in four salts with nearly degenerate d orbitals Fe's Mössbauer splittings were mostly 1.6 to 3 times too large."}, "notes": ["The gradients are for atoms at rest. Vzz is the tensor's principal value of largest size. A coupling is the size of eQVzz/h, for the isotope's tabulated quadrupole moment Q (Stone, IAEA, INDC(NDS)-0833, 2021). A site's number counts its element's sites in the structure's order.", "Spin–orbit coupling is left out, which can move the gradients at and beside In. In our tests it moved some heavy elements' by next to nothing, and Bi's in Bi₂Se₃ by over half.", "The gradients are those of the magnetic state, whose order, uneven filling of the orbitals or slight distortion can give a site a gradient or an asymmetry that the structure's symmetry forbids. Where it makes a site's atoms differ, the largest is given. An NQR line leaves out the hyperfine field of that order, which would split it.", "The remaining notes are on the crystal's structure and ground state.", "In our tests on five chlorides and bromides, the gap in r²SCAN with a U was up to 1.5 eV too narrow. We have tested no fluoride, whose gap may be several eV too narrow.", "r²SCAN+U can choose the wrong magnetic order, or give one to a crystal that really has none."], "caution": "Some of these results are doubtful; see the notes after them.", "values": {"sites": {"Li": {"Vzz_1e21_V_per_m2": -0.044, "asymmetry": 0.02, "isotope": "7Li", "quadrupole_coupling_size_MHz": 0.042, "highest_NQR_line_MHz": 0.021}, "Mn": {"Vzz_1e21_V_per_m2": 2.49, "asymmetry": 0.08, "isotope": "55Mn", "quadrupole_coupling_size_MHz": 19.9, "highest_NQR_line_MHz": 5.95}, "In": {"Vzz_1e21_V_per_m2": 4.89, "asymmetry": 0.75, "Vzz_axis": "at right angles to c", "isotope": "115In", "quadrupole_coupling_size_MHz": 91.3, "highest_NQR_line_MHz": 14.5}, "F1": {"Vzz_1e21_V_per_m2": 7.49, "asymmetry": 0.68}, "F2": {"Vzz_1e21_V_per_m2": 7.65, "asymmetry": 0.62}, "F3": {"Vzz_1e21_V_per_m2": -7.02, "asymmetry": 0.89}}}, "structure": {"cell": {"a": 4.831, "c": 9.667}, "sites": [["Li", "2a", 0, 0, 0], ["Mn", "2a", 0, 0, 0.3313], ["In", "2a", 0, 0, 0.6652], ["F", "4c", 0.1932, 0.1932, 0.832], ["F", "4c", 0.1957, 0.1957, 0.1616], ["F", "4c", 0.2001, 0.2001, 0.5018]], "relaxed_in": "r²SCAN+U (U = 1.7 eV on Mn)", "starting_structure": "a calculated one from the Alexandria database"}, "ground_state": {"method": "r²SCAN+U", "program": "dft", "energy_above_hull_meV_per_atom": 16, "magnetic_order": "ferromagnetic", "kind_of_order_is_decided_in_this_method": false}, "notes_on_the_results": {"notes": ["By Löwdin's projections, In's p orbital along the axis of Vzz holds 0.31 electrons, and the two across it 0.34 each on average. These counts move charge from anions to cations, so they compare only between sites with like neighbours, and to about 0.03 electron. In our tests an imbalance of under 0.2 electron followed the gradient poorly.", "Where the asymmetry is near 1, Vzz's sign and axis say little.", "The remaining notes are on the crystal's structure and ground state.", "The crystal lies 16 meV per atom above another structure of this formula, one from OQMD in space group P321.", "The magnetic order is undecided, since the lowest states are too close to rank with confidence.", "The gap depends on the order: in r²SCAN+U and on the same k-points, another state, with opposed spins and no net moment, has a gap that is 0.25 eV wider."]}, "run_times": {"this_property": ["r²SCAN+U single point with electric field gradients (18 atoms, 192 k-points, spin-polarised): 12 s on 16 vCPUs (AMD EPYC).", "r²SCAN+U single point (18 atoms, 192 k-points, spin-polarised): 18 s on 16 vCPUs (AMD EPYC).", "Together these used 8.0 vCPU-minutes."]}}